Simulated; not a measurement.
{"formula": "C12H8Cl3NO2S", "space_group": "P-1", "property": "band gap", "method": {"name": "HSE06, without phonons or spin–orbit coupling, but for the values that name the coupling", "program": "dft", "known_error": "In our tests on crystals of molecules or rare-gas atoms, HSE06's gap was 2 to 4.6 eV narrower than our G₀W₀'s and 3.8 narrower than one measured band gap, though 0.3 above one edge of absorption."}, "notes": ["Coordinates of k are in the reciprocal axes of the conventional cell."], "values": {"band_gap_eV": 4.73, "gap_type": "direct", "valence_top_at": "zone-boundary point k = (0.5, 0, 0)", "conduction_bottom_at": "zone-boundary point k = (0.5, 0, 0)", "least_direct_gap_eV": 4.73, "band_gap_with_spin_orbit_eV": 4.73}, "structure": {"cell": {"a": 6.258, "b": 10.228, "c": 11.288, "alpha": 68.95, "beta": 78.7, "gamma": 77.91}, "sites": [["C", "2i", 0.0128, 0.2929, 0.0126], ["C", "2i", 0.0379, 0.7624, 0.1706], ["C", "2i", 0.0434, 0.9616, 0.6485], ["C", "2i", 0.064, 0.2995, 0.3263], ["C", "2i", 0.0917, 0.7736, 0.0425], ["C", "2i", 0.1237, 0.3177, 0.7552], ["C", "2i", 0.1528, 0.7268, 0.6341], ["C", "2i", 0.1725, 0.0655, 0.3144], ["C", "2i", 0.1765, 0.3711, 0.9377], ["C", "2i", 0.2061, 0.8565, 0.6231], ["C", "2i", 0.2281, 0.1955, 0.2995], ["C", "2i", 0.2337, 0.3847, 0.8084], ["H", "2i", 0.0346, 0.7156, 0.8879], ["H", "2i", 0.0834, 0.064, 0.6365], ["H", "2i", 0.1246, 0.8119, 0.2128], ["H", "2i", 0.1063, 0.4011, 0.3152], ["H", "2i", 0.2614, 0.4231, 0.9788], ["H", "2i", 0.3236, 0.5998, 0.5229], ["H", "2i", 0.3749, 0.8758, 0.591], ["H", "2i", 0.3952, 0.2172, 0.2657], ["O", "2i", 0.3948, 0.588, 0.3479], ["O", "2i", 0.4963, 0.5498, 0.8024], ["N", "2i", 0.324, 0.6226, 0.6038], ["S", "2i", 0.4371, 0.4919, 0.7169], ["Cl", "2i", 0.1774, 0.3355, 0.5945], ["Cl", "2i", 0.2949, 0.8725, 0.951], ["Cl", "2i", 0.379, 0.9312, 0.2906]], "relaxed_in": "r²SCAN+rVV10", "starting_structure": "a measured one from the Crystallography Open Database"}, "ground_state": {"method": "r²SCAN+rVV10", "program": "dft", "energy_above_hull_meV_per_atom": 303, "band_gap_eV": 3.95, "magnetic_order": "none"}, "notes_on_the_results": {"notes": ["The valence bands are as high at the zone-boundary point k = (0, 0, 0.5), to within 0.01 eV.", "Spin–orbit coupling doesn't change the gap in r²SCAN on this structure, and so is taken not to change HSE06's.", "The remaining notes are on the crystal's structure and ground state.", "Its volume ends 8% smaller than in the measured structure from which it began. The calculation leaves out thermal and zero-point expansion."]}, "run_times": {"this_property": ["HSE06 single point with band energies (54 atoms, 12 k-points, bands at 7 k-points): 63 s on 32 vCPUs (Intel Xeon).", "r²SCAN single point, 2 runs (54 atoms): 7 s (16 k-points) and 36 s (72 k-points) on 16 vCPUs.", "r²SCAN single point with band energies, 2 runs (54 atoms, 16 k-points): 23 s (bands at 82 k-points) and 39 s (bands at 61 k-points) on 16 vCPUs.", "r²SCAN+SOC single point with band energies (54 atoms, 16 k-points, with a search for the band edges over many further k-points): 56 s on 16 vCPUs (Intel Xeon).", "Together these used 77 vCPU-minutes.", "Of these, the runs added for a study of the band edges with spin–orbit coupling (methods run: r²SCAN, r²SCAN+SOC) used 43 vCPU-minutes.", "A calculation may also rest on runs that weren't added for it."]}}